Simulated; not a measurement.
{"formula": "PbCeBr6", "space_group": "R-3", "property": "Bader charges", "method": {"name": "r²SCAN+rVV10, with Bader's analysis of the density", "program": "our DFT code", "known_error": "In our tests on over 100 crystals, our DFT code's and VASP's mean charges of an element differed by 0.01 e in the median, and by about 0.3 e at most, in perchlorates, where our DFT code's match a calculation with all the electrons."}, "notes": ["A Bader charge is not an oxidation state: in a salt it's usually smaller, and in an alloy it also counts how the atoms share the space.", "Our own script averages the atoms' charges, and gives any maximum of the density on a bond between two like atoms of a non-metal or metalloid to those atoms.", "The values leave out spin–orbit coupling.", "The remaining notes are on the crystal's structure and ground state.", "r²SCAN leaves the 4f electron of trivalent Ce at the Fermi level, which can make an insulator a metal. A partly filled 4f shell has several states in r²SCAN, and a calculation can end in one that is up to 0.1 eV per atom above the lowest.", "With spin–orbit coupling a gap in r²SCAN+rVV10 is usually too narrow, so it needn't be nearer the real one than the gap without."], "caution": "The crystal's structure or ground state is in some doubt; see the notes after the results.", "values": {"mean_charges_e": {"Pb": 1.24, "Ce": 2.05, "Br": -0.55}, "mean_basin_volumes_Å3": {"Pb": 25.1, "Ce": 18.9, "Br": 38.5}}, "structure": {"cell": {"a": 6.993, "c": 19.54}, "sites": [["Pb", "3a", 0, 0, 0], ["Ce", "3b", 0, 0, 0.5], ["Br", "18f", 0.0277, 0.3407, 0.4189]], "relaxed_in": "r²SCAN+rVV10", "starting_structure": "a calculated one from the Alexandria database"}, "ground_state": {"method": "r²SCAN+rVV10", "program": "our DFT code", "energy_above_hull_meV_per_atom": 27, "magnetic_order": "none"}, "notes_on_the_results": {"notes": ["The remaining notes are on the crystal's structure and ground state.", "Spin–orbit coupling narrows the gap in r²SCAN+rVV10 little, if at all. In our tests on such compounds of Pb, Bi or Po, that gap was typically 20 to 30% narrower than HSE06's, which may itself be too wide.", "Its Ce comes out tetravalent, with no moment, which is doubtful in a compound without N, O, F or Cl: in our tests Ce was trivalent in all 30 such compounds that had a gap and a measured structure, though most of their formulas ask for that. So the real crystal, if it exists, may have moments on Ce, and then a narrower gap or none, whatever the method's usual error."]}, "run_times": {"this_property": ["Our DFT code, r²SCAN+rVV10 single point with Bader charges (8 atoms, 162 k-points): 77 s on 4 vCPUs (Intel Xeon)."]}}